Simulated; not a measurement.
{"step": "Al(CH3)2ClF* → Al(CH3)2Cl* + F*", "face": "γ-TiAl(110)", "about": "Part of a network of reactions for the thermal atomic layer deposition of TiAl on itself. The slab was cut from the crystal at rev-vdW-DF2's lattice (a = 2.808, c = 4.064 Å), and is 8.4 Å thick, with its lowest 57% of atoms held and Al outermost. Its indices are those of the usual four-atom cell, whose a is √2 times that one. In rev-vdW-DF2 it had the lowest surface energy, by only 1 to 3%, of 8 endings of 5 low-index faces that aren't polar, each in its smallest cell, at chemical potentials midway between those of the film's equilibria with its two neighbouring solids. In rev-vdW-DF2's tests of this slab with Cl, CO and an adatom, a finer k-mesh than the energies' moved an energy of adsorption by up to 0.02 eV (1.3%), a wider cell (where the site was the same) by 0.02 eV (1.4%), and more held layers by 0.09 eV (6.0%), where the percentages are of those energies' mean size. The film is taken to be this form of the crystal, though it may grow in another, or be amorphous. The clean slab has no moment in rev-vdW-DF2, but r²SCAN+rVV10 has a magnetic state that is 5 meV an atom lower, which isn't used.", "method": "Plane-wave PAW DFT in our DFT code. rev-vdW-DF2 made the structures and vibrations, from starts that learned potentials proposed, and r²SCAN+rVV10, optB88-vdW and RPBE are single points on those structures. optB88-vdW is close kin to rev-vdW-DF2, so their agreement shows little, and RPBE has no dispersion, so it binds large fragments too weakly. A star marks what is adsorbed. Each fragment is alone in its cell on a clean face, where a film that grows is crowded and rough. Energies are electronic, with no zero-point energy unless they say so. The slab is Al48Ti36, with its lowest 48 atoms held, in a cell of 1.37 nm² by 27.5 Å, with a dipole correction. Its k-mesh is 2×2 shifted for structures and 3×3 for energies, which are extrapolated from a Gaussian smearing of 0.2 eV. Each energy had a search for lower electronic states. rev-vdW-DF2's also tested for a magnet, and the other methods have spin only where it found one. Wavenumbers are with the slab held still, so by the reduced mass the stretch of a bond to one of its atoms is too low, by up to about half where that atom is much the lighter. Reactants and products are each at their lowest found, and apart, from runs that aren't among those timed here. For a metal complex that any cycle doses, a whole silane, H2, O2, O3 and N2O, that is only among the forms in which it lands from the gas. Atoms count as bonded within 1.22 times the sum of their covalent radii plus 0.1 Å, and hollows of different stacking aren't told apart.", "search": "The learned potential PET-MAD began 18 scans and 40 guesses with the bonds half made, and refined the lowest, which it also tried at 24 other places. Another learned potential climbed from 32 copies of the lowest tops. DFT tried 1 of the lowest paths, and a lower one may exist. Moves between sites and conformers are taken to be faster than the step. One calculator jumped between all these structures, which is the likely cause of any warning on its trajectory's energy.", "known_errors": ["Against 15 barriers of small molecules on Ru, Rh, Ir and NiAl, derived from measurements (three are those of functionals that match molecular beams, one of them RPBE), the mean absolute error was 0.41 eV (46% of the mean size) in rev-vdW-DF2, 0.50 (55%) in r²SCAN+rVV10, 0.35 (39%) in optB88-vdW and 0.16 (18%) in RPBE. On average rev-vdW-DF2 put the 7 from the gas 0.56 eV (77%) too low, the 5 splittings on the surface 0.29 eV (31%) too low and the 3 recombinations 0.28 eV (22%) too high. In rev-vdW-DF2, 29 differences between them of over 0.2 eV (0.87 on average) were 58% off, and 86% had the right sign. So rev-vdW-DF2 missed our pass mark (0.2 eV and 25%, with differences under 50% off and 85% right in sign). RPBE met it. Trends between faces are barely tested. No measured case had a halogen, a precursor or a large ligand, or was on Mo or a silicide.", "In all 26 whole reactions that were checked against tabulated enthalpies (of metal halides, carbonyls and RuO₄), all four methods put the way from the gaseous precursor to the film too far uphill, by a mean 1.6 to 1.9 eV a molecule (47% to 57% of the mean size). Their spread doesn't show this error, and how it's shared among the steps is unknown.", "A random 162 steps were searched again on PET-MAD alone, about three times as hard and from another seed. In rev-vdW-DF2 its top was over 0.1 eV lower (about 14% of a typical barrier) in 24, and that much higher in 11. Only 10 of the lower ones were converged saddles that lead to the products, and those were at most 0.5 eV lower.", "As a test of the program alone, VASP made r²SCAN+rVV10 single points on the same structures for 1099 steps of smaller fragments without spin. Its barriers differed from our DFT code's by a mean 0.004 eV (0.6% of their mean size), and by at most 0.03."], "outcome": "The top is a saddle that was converged on DFT's forces, with a negative curvature along its mode. DFT relaxations from its two sides gave the structures before and after it. Those could stop at 0.05 eV/Å, so either may be a shelf and no true minimum.", "top_above_the_reactants_eV": {"r²SCAN+rVV10": 1.32, "optB88-vdW": 1.19, "RPBE": 1.28}, "reaction_energy_eV": {"rev-vdW-DF2": 0.38, "r²SCAN+rVV10": 0.36, "optB88-vdW": 0.52, "RPBE": 0.66, "range": "0.30 eV, 63% of their mean size (0.16 eV without RPBE)", "signs": "agree"}, "rates": {"about": "By transition-state theory, at kT/h over the highest in free energy of the top and the two sides, with no tunnelling, diffusion or count of equivalent paths. Where two fragments meet, a constant is per site, and is to be multiplied by both coverages. The adsorbate's atoms vibrate harmonically on a rigid slab, with imaginary modes and those under 50 cm⁻¹ raised to that, which understates the entropy of what is loosely bound.", "°C": [200, 300, 400], "forward": {"rev-vdW-DF2_zero_point_change_to_the_top_eV": -0.04, "rev-vdW-DF2_prefactor_over_the_top_at_300_°C_per_s": "1.7e+13", "log10_rate_constant_per_s": {"rev-vdW-DF2": [1.3, 3.4, 4.9], "r²SCAN+rVV10": [-0.5, 1.9, 3.7], "optB88-vdW": [0.9, 3.1, 4.7], "RPBE": [-0.1, 2.3, 4.0], "range": [1.8, 1.5, 1.2], "range_without_RPBE": [1.8, 1.5, 1.2]}}, "backward": {"rev-vdW-DF2_zero_point_change_to_the_top_eV": -0.01, "rev-vdW-DF2_prefactor_over_the_top_at_300_°C_per_s": "1.3e+14", "log10_rate_constant_per_s": {"rev-vdW-DF2": [6.0, 7.4, 8.4], "r²SCAN+rVV10": [3.9, 5.7, 7.0], "optB88-vdW": [7.0, 8.3, 9.2], "RPBE": [7.5, 8.7, 9.5], "range": [3.6, 3.0, 2.5], "range_without_RPBE": [3.1, 2.6, 2.2]}}}, "in_rev-vdW-DF2": {"apart": {"Al(CH3)2ClF*": "Cl to 1 Al; F to 1 Al", "Al(CH3)2Cl*": "Al to 4 Al and 1 Ti; C to 1 Al; Cl to 1 Al", "F*": "F to 2 Al"}, "along_the_path": {"before": {"eV_against_the_top_on_the_structures_mesh": -1.13, "parting_Al1–F11_Å": 1.82, "bonded": "Cl to 1 Al; F to 1 Al"}, "top": {"eV_against_the_top_on_the_structures_mesh": 0.0, "parting_Al1–F11_Å": 2.48, "bonded": "Al to 1 Al; Cl to 1 Al; F to 2 Al"}, "after": {"eV_against_the_top_on_the_structures_mesh": -0.13, "parting_Al1–F11_Å": 3.01, "bonded": "Al to 2 Al; Cl to 1 Al; F to 2 Al"}}, "at_the_top": {"bonds_to_the_slab_Å": {"Al1–Al(s)": [3.11], "Cl10–Al(s)": [2.48], "F11–Al(s)": [1.92, 2.05]}, "own_bonds_Å": {"Al1–C2": 1.95, "Al1–C6": 1.95, "Al1–Cl10": 2.28}, "bader_charge_e": -1.14, "bader_charges_e": {"Al1": 2.21, "C2": -0.72, "C6": -0.72, "Cl10": -0.89, "F11": -1.02}, "work_function_eV": {"clean": 4.29, "with_it": 4.23}, "largest_move_of_a_slab_atom_Å": 0.17, "wavenumbers_cm-1": "168i 24 35 40 68 77 96 106 114 140 148 149 180 287 335 548 589 642 681 708 714 1174 1177 1388 1392 1393 1401 2926 2928 2998 2999 3017 3018", "structure_Å": "Al1 0.00 0.00 3.00; C2 -1.79 -0.52 3.57; H3 -2.55 -0.16 2.86; H4 -1.89 -1.61 3.66; H5 -2.02 -0.07 4.55; C6 1.79 -0.52 3.56; H7 2.54 -0.17 2.83; H8 2.04 -0.05 4.53; H9 1.89 -1.61 3.66; Cl10 0.00 2.26 2.65; F11 0.00 -1.88 1.38; Al(s) 0.00 -0.61 -0.05; Al(s) -0.01 2.19 0.17; Al(s) 0.00 -3.43 0.04"}}, "run_times": ["a search for a fragment's poses with the learned potential PET-MAD (95 atoms): 682 s on 16 vCPUs (AMD EPYC).", "a search for a step's saddles with the learned potential PET-MAD (95 atoms): 1,948 s on 16 vCPUs (AMD EPYC).", "rev-vdW-DF2 search for a saddle and its ends in our DFT code, with the learned potential PET-MAD choosing the steps, 2 runs (95 atoms): 367 to 473 s each on 16 vCPUs (AMD EPYC).", "rev-vdW-DF2 relaxation of a slab in our DFT code (84 atoms): 24 s on 16 vCPUs (AMD EPYC).", "rev-vdW-DF2 single point on a slab in our DFT code, with a search for lower electronic states, 3 runs (84 to 95 atoms): 22 to 315 s each on 16 vCPUs (AMD EPYC).", "r²SCAN+rVV10 single point on a slab in our DFT code, with a search for lower electronic states, 2 runs (84 to 95 atoms): 122 to 152 s each on 16 vCPUs (AMD EPYC).", "optB88-vdW single point on a slab in our DFT code, with a search for lower electronic states, 2 runs (84 to 95 atoms): 37 to 306 s each on 16 vCPUs (AMD EPYC, Intel Xeon).", "RPBE single point on a slab in our DFT code, with a search for lower electronic states, 2 runs (84 to 95 atoms): 27 to 43 s each on 16 vCPUs (AMD EPYC).", "searches for saddles and their ends with a learned potential, and not DFT (95 atoms): 11 s on one shared H100.", "rev-vdW-DF2 force constants of an adsorbate by finite differences in our DFT code, 2 runs (95 atoms): 536 to 1,998 s each on 16 vCPUs (AMD EPYC, Intel Xeon)."]}